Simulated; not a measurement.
{"formula": "BaZnMoF7", "space_group": "P2_1/c", "property": "altermagnetism and spin splitting", "method": {"name": "r²SCAN+U (U = 2.7 eV on Mo)", "program": "dft", "known_error": "Its classing of a given order agreed with a second analysis for all 137 antiferromagnets in our tests, so it is as sure as the calculated order and structure."}, "notes": ["These values belong to the calculated collinear order, which may well not be the real one, and another order would have others.", "The remaining notes are on the crystal's structure and ground state.", "The gap in r²SCAN+U may be too narrow, but a U on Mo or W can also open a gap in a crystal that is really a metal.", "r²SCAN+U can choose the wrong magnetic order, or give one to a crystal that really has none."], "caution": "Some of these results are doubtful; see the notes after them.", "structure": {"cell": {"a": 5.665, "b": 10.07, "c": 9.752, "beta": 92.71}, "sites": [["Ba", "4e", 0.2383, 0.1768, 0.0049], ["Zn", "4e", 0.1883, 0.6062, 0.8081], ["Mo", "4e", 0.3053, 0.6099, 0.1829], ["F", "4e", 0.0084, 0.7111, 0.2455], ["F", "4e", 0.0995, 0.5409, 0.6282], ["F", "4e", 0.133, 0.0626, 0.6216], ["F", "4e", 0.2418, 0.7, 0.9915], ["F", "4e", 0.3712, 0.0484, 0.3805], ["F", "4e", 0.3971, 0.538, 0.3723], ["F", "4e", 0.477, 0.7169, 0.7461]], "relaxed_in": "r²SCAN+U (U = 2.7 eV on Mo)", "starting_structure": "a calculated one from the Materials Project"}, "values": {"is_altermagnet": false, "largest_spin_moment_within_a_sphere_μB": 1.71, "best_other_order_less_best_altermagnet_meV_per_magnetic_atom": -0.3}, "ground_state": {"method": "r²SCAN+U", "program": "dft", "energy_above_hull_meV_per_atom": 0, "magnetic_order": "antiferromagnetic", "kind_of_order_is_decided_in_this_method": false}, "notes_on_the_results": {"notes": ["In the calculated order, spins are opposed in all of the Mo–Mo pairs at 4.82 Å and in all at 5.33 Å. The real crystal's pattern can be another.", "It isn't an altermagnet, since an inversion takes one spin's atoms to the other's, which makes the two spins' bands the same at every k-point. Of the orders that were searched, the best altermagnet lies within 0.5 meV per Mo of it, which is too close to rank. That compares the best order of each sort on the structure and k-points of the search's rougher runs, and so leaves out what each gains by relaxing.", "The remaining notes are on the crystal's structure and ground state.", "The magnetic order is undecided, since the lowest states are too close to rank with confidence.", "The gap depends on the order: in r²SCAN+U and on the same k-points, another state, with a net moment of 1.5 μB per formula unit, has a gap that is 0.10 eV narrower."]}}